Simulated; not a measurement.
{"formula": "CsRb2LiBr4", "space_group": "Cmcm", "property": "spin–orbit splittings at the band edges", "method": {"name": "r²SCAN with spin–orbit coupling", "program": "dft", "known_error": "In our tests on 11 semiconductors with no atom heavier than tellurium, r²SCAN's split-off energies were typically 5% under the measured ones (in Carrier and Wei, arXiv:cond-mat/0403409), while its gaps are usually too narrow, and its spin splittings have had only one test against measurement (Sakano et al., arXiv:1205.3005)."}, "notes": ["The bands, and so the gap, were made self-consistent with spin–orbit coupling, with no atom moved.", "The crystal has an inversion, which with time reversal keeps every level twofold, so no band's spins are split.", "The remaining notes are on the crystal's structure and ground state.", "The gap of a halide in r²SCAN+rVV10 is typically 25 to 35% too narrow, by our tests."], "values": {"r²SCAN_gap_without_the_coupling_eV": 4.86, "r²SCAN_gap_with_the_coupling_eV": 4.74, "valence_top_at": "Γ", "conduction_bottom_at": "Γ", "valence_spin_splitting_meV": 0, "valence_spin_splitting_coefficient_α_eV_Å": 0, "conduction_spin_splitting_meV": 0, "conduction_spin_splitting_coefficient_α_eV_Å": 0}, "structure": {"cell": {"a": 4.648, "b": 15.834, "c": 16.524}, "sites": [["Cs", "4c", 0, 0.0976, 0.25], ["Rb", "8f", 0, 0.3624, 0.0506], ["Li", "4c", 0, 0.8268, 0.25], ["Br", "4a", 0, 0, 0], ["Br", "4c", 0, 0.4125, 0.25], ["Br", "8f", 0, 0.2708, 0.632]], "relaxed_in": "r²SCAN+rVV10", "starting_structure": "a calculated one from the Alexandria database"}, "ground_state": {"method": "r²SCAN+rVV10", "program": "dft", "energy_above_hull_meV_per_atom": 34, "magnetic_order": "none"}, "notes_on_the_results": {"notes": ["Without the coupling, neither edge is a threefold level that lies clear of the other bands, so no split-off energy is given."]}, "run_times": {"this_property": ["r²SCAN single point, 2 runs (16 atoms): 17 s (20 k-points) and 32 s (80 k-points) on 4 vCPUs (Intel Xeon).", "r²SCAN single point with band energies (16 atoms, 20 k-points, bands at 28 k-points): 7 s on 16 vCPUs (Intel Xeon).", "r²SCAN single point with band energies (16 atoms, 20 k-points, bands at 4 k-points): 16 s on 4 vCPUs (Intel Xeon).", "r²SCAN+SOC single point with band energies (16 atoms, 20 k-points, with a search for the band edges over many further k-points): 18 s on 16 vCPUs (Intel Xeon).", "Together these used 11 vCPU-minutes."]}}